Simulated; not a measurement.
{"series": "Metals through monolayer 1H-MoS₂ with no defect, at 2% biaxial tension", "what_changes": "the metal", "about": "These values are gathered from the members' own records, and the series may have further members that aren't given here. A pair of members is compared in the methods that have both. The methods disagree on it if two put it in opposite orders, each by more than any stated margin, and it's otherwise too close to tell if one is within that margin. Signs are counted likewise. A percentage is null where the mean size is within the margin. Agreement between methods doesn't show that they're right.", "quantities": [{"quantity": "the barrier for one neutral atom to pass through, from where it lands on the upper face (0 where it falls into the opening; a low one can hide a deep trap, as it leaves out the energy to get away), in eV", "methods_and_checks": ["Plane-wave PAW DFT in our DFT code, on a neutral, free-standing sheet. r²SCAN+rVV10 (in TaS₂ and NbS₂, rev-vdW-DF2) relaxed the minima and paths, which the learned potential PET-MAD-S 1.6 proposed, and the other functionals are single points at its structures. The barriers are unchecked, as we found no measured one for a metal's passage through a known opening. Against related measurements, mostly on supported sheets or bulk crystals, r²SCAN+rVV10 missed two of our marks. Taking a top under the free atom's energy plus 0.3 eV as passable, it gave 4 of 5 reported outcomes (3 of them inferred with DFT's help), but not the only one that was blocked, Au at bilayer silica. For K on graphene it gave a binding 46% (0.46 eV) stronger, and a height just over 7% lower, than those on graphite, against marks of 25% and 7%. It met our marks on 6 bond lengths in graphene's holes (1.2% off on average; 4 are EXAFS fits of N-doped carbon powders) and on adatoms' sites and magnetism (5 of 6 right, but not Co's site). The search can miss a lower path or minimum. A second one, with other random starts and twice the effort, moved 5 of 58 random cases' barriers by over 0.1 eV: one down by 0.4 eV (53%), and four up by 8 to 14%. Another learned potential led DFT to a barrier over 0.1 eV lower in 2 of 27 (by 4 to 5%), and to such a deeper minimum in 1 of 28 (by 7% of its binding). Cells about twice as large moved 10 barriers by 0.05 eV on average (1.5% of their mean, but 45% of the smallest), and their binding energies by up to 7%, though the cases that depend most on the k-mesh weren't among them. In 4 cases VASP, on the same structures, differed by up to 0.02 eV in the barrier (at most 8%) and up to 0.13 eV in the binding energy (29% of that one)."], "members": [{"member": "Li", "note": "In r²SCAN+rVV10 the cell's moment is 1 μB at the upper landing and 3 at the top, so the barrier assumes that the spin changes freely on the way. The program couldn't confirm that the top is a first-order saddle.", "r²SCAN+rVV10": 3.84, "HSE06+rVV10": 3.5, "rev-vdW-DF2": 4.01, "RPBE": 3.92}, {"member": "Na", "r²SCAN+rVV10": 6.87, "HSE06+rVV10": 6.54, "rev-vdW-DF2": 6.77, "RPBE": 6.93}, {"member": "Al", "r²SCAN+rVV10": 2.74, "HSE06+rVV10": 2.47, "rev-vdW-DF2": 3.09, "RPBE": 3.06}, {"member": "Ti", "note": "In r²SCAN+rVV10 the cell's moment is 4 μB at the upper landing and 0 at the top, so the barrier assumes that the spin changes freely on the way.", "r²SCAN+rVV10": 1.2, "HSE06+rVV10": 0.96, "rev-vdW-DF2": 0.92, "RPBE": 1.16}, {"member": "Cr", "note": "In r²SCAN+rVV10 the cell's moment is 4 μB at the upper landing and 0 at the top, so the barrier assumes that the spin changes freely on the way.", "r²SCAN+rVV10": 2.3, "HSE06+rVV10": 2.7, "rev-vdW-DF2": 1.39, "RPBE": 1.79}, {"member": "Ni", "r²SCAN+rVV10": 2.73, "HSE06+rVV10": 2.59, "rev-vdW-DF2": 2.75, "RPBE": 3.03}, {"member": "Cu", "r²SCAN+rVV10": 3.22, "HSE06+rVV10": 3.26, "rev-vdW-DF2": 3.26, "RPBE": 3.52}, {"member": "Mo", "note": "A trap lies on the path, out of which the atom has to climb about 2.1 eV in r²SCAN+rVV10, more than the barrier from above. In r²SCAN+rVV10 the cell's moment is 4 μB at the upper landing and 2 at the top, so the barrier assumes that the spin changes freely on the way.", "r²SCAN+rVV10": 1.16, "HSE06+rVV10": 0.8, "rev-vdW-DF2": 0.97, "RPBE": 1.31}, {"member": "Ru", "note": "In r²SCAN+rVV10 the cell's moment is 2 μB at the upper landing and 0 at the top, so the barrier assumes that the spin changes freely on the way.", "r²SCAN+rVV10": 2.25, "HSE06+rVV10": 1.82, "rev-vdW-DF2": 2.02, "RPBE": 2.48}, {"member": "Rh", "r²SCAN+rVV10": 2.91, "HSE06+rVV10": 2.68, "rev-vdW-DF2": 2.82, "RPBE": 3.17}, {"member": "Pd", "r²SCAN+rVV10": 4.21, "HSE06+rVV10": 3.82, "rev-vdW-DF2": 4.21, "RPBE": 4.64}, {"member": "Ag", "r²SCAN+rVV10": 4.72, "HSE06+rVV10": 4.43, "rev-vdW-DF2": 4.71, "RPBE": 5.2}, {"member": "In", "r²SCAN+rVV10": 5.58, "HSE06+rVV10": 5.1, "rev-vdW-DF2": 5.67, "RPBE": 5.94}, {"member": "Ta", "note": "From above the atom can stop at a height of 2.2 Å, but a way that never rises more than 0.1 eV above that leads on to a minimum that is 1.21 eV lower, in r²SCAN+rVV10 on the coarser k-mesh. So that minimum is taken as the landing.", "r²SCAN+rVV10": 1.7, "HSE06+rVV10": 1.2, "rev-vdW-DF2": 1.73, "RPBE": 1.86}, {"member": "W", "r²SCAN+rVV10": 2.01, "HSE06+rVV10": 1.92, "rev-vdW-DF2": 1.87, "RPBE": 1.93}, {"member": "Ir", "r²SCAN+rVV10": 2.01, "HSE06+rVV10": 1.63, "rev-vdW-DF2": 2.02, "RPBE": 2.35}, {"member": "Pt", "r²SCAN+rVV10": 3.15, "HSE06+rVV10": 2.65, "rev-vdW-DF2": 3.25, "RPBE": 3.65}, {"member": "Au", "r²SCAN+rVV10": 4.51, "HSE06+rVV10": 3.91, "rev-vdW-DF2": 4.63, "RPBE": 5.31}], "agreement": {"margin": 0.1, "all methods": {"on_each_member's_sign": {"agree": 18, "disagree": 0}, "on_each_pair's_order": {"agree": 132, "disagree": 12, "too_close_to_tell": 9}}, "HSE06+rVV10 against r²SCAN+rVV10": {"on_each_member's_sign": {"agree": 18, "disagree": 0}, "on_each_pair's_order": {"agree": 139, "disagree": 2, "too_close_to_tell": 12}, "mean_difference": -0.285, "mean_absolute_difference_as_percent_of_the_mean_size": 10.5, "mean_absolute_difference_in_changes_between_members_as_percent_of_their_mean_size": 14.2}, "rev-vdW-DF2 against r²SCAN+rVV10": {"on_each_member's_sign": {"agree": 18, "disagree": 0}, "on_each_pair's_order": {"agree": 141, "disagree": 4, "too_close_to_tell": 8}, "mean_difference": -0.0567, "mean_absolute_difference_as_percent_of_the_mean_size": 5.0, "mean_absolute_difference_in_changes_between_members_as_percent_of_their_mean_size": 14.9}, "RPBE against r²SCAN+rVV10": {"on_each_member's_sign": {"agree": 18, "disagree": 0}, "on_each_pair's_order": {"agree": 143, "too_close_to_tell": 7}, "mean_difference": 0.23, "mean_absolute_difference_as_percent_of_the_mean_size": 9.5, "mean_absolute_difference_in_changes_between_members_as_percent_of_their_mean_size": 17.5}}}, {"quantity": "the atom's binding energy in the deepest minimum that was found at the opening with the sheet's atoms in their places, from the free atom (positive where it binds), in eV", "methods_and_checks": ["Plane-wave PAW DFT in our DFT code, on a neutral, free-standing sheet. r²SCAN+rVV10 (in TaS₂ and NbS₂, rev-vdW-DF2) relaxed the minima and paths, which the learned potential PET-MAD-S 1.6 proposed, and the other functionals are single points at its structures. The barriers are unchecked, as we found no measured one for a metal's passage through a known opening. Against related measurements, mostly on supported sheets or bulk crystals, r²SCAN+rVV10 missed two of our marks. Taking a top under the free atom's energy plus 0.3 eV as passable, it gave 4 of 5 reported outcomes (3 of them inferred with DFT's help), but not the only one that was blocked, Au at bilayer silica. For K on graphene it gave a binding 46% (0.46 eV) stronger, and a height just over 7% lower, than those on graphite, against marks of 25% and 7%. It met our marks on 6 bond lengths in graphene's holes (1.2% off on average; 4 are EXAFS fits of N-doped carbon powders) and on adatoms' sites and magnetism (5 of 6 right, but not Co's site). The search can miss a lower path or minimum. A second one, with other random starts and twice the effort, moved 5 of 58 random cases' barriers by over 0.1 eV: one down by 0.4 eV (53%), and four up by 8 to 14%. Another learned potential led DFT to a barrier over 0.1 eV lower in 2 of 27 (by 4 to 5%), and to such a deeper minimum in 1 of 28 (by 7% of its binding). Cells about twice as large moved 10 barriers by 0.05 eV on average (1.5% of their mean, but 45% of the smallest), and their binding energies by up to 7%, though the cases that depend most on the k-mesh weren't among them. In 4 cases VASP, on the same structures, differed by up to 0.02 eV in the barrier (at most 8%) and up to 0.13 eV in the binding energy (29% of that one)."], "members": [{"member": "Li", "note": "The program couldn't confirm that the top is a first-order saddle.", "r²SCAN+rVV10": 2.23, "HSE06+rVV10": 2.29, "rev-vdW-DF2": 2.03, "RPBE": 1.72}, {"member": "Na", "r²SCAN+rVV10": 1.83, "HSE06+rVV10": 1.83, "rev-vdW-DF2": 1.5, "RPBE": 1.18}, {"member": "Al", "r²SCAN+rVV10": 1.89, "HSE06+rVV10": 2.03, "rev-vdW-DF2": 1.8, "RPBE": 1.3}, {"member": "Ti", "r²SCAN+rVV10": 2.62, "HSE06+rVV10": 2.55, "rev-vdW-DF2": 2.74, "RPBE": 2.11}, {"member": "Cr", "r²SCAN+rVV10": 1.51, "HSE06+rVV10": 1.5, "rev-vdW-DF2": 1.45, "RPBE": 0.85}, {"member": "Ni", "r²SCAN+rVV10": 3.35, "HSE06+rVV10": 2.38, "rev-vdW-DF2": 3.5, "RPBE": 2.73}, {"member": "Cu", "r²SCAN+rVV10": 1.95, "HSE06+rVV10": 1.63, "rev-vdW-DF2": 1.42, "RPBE": 0.82}, {"member": "Mo", "r²SCAN+rVV10": 2.41, "HSE06+rVV10": 2.47, "rev-vdW-DF2": 3.16, "RPBE": 1.98}, {"member": "Ru", "r²SCAN+rVV10": 2.97, "HSE06+rVV10": 2.62, "rev-vdW-DF2": 3.29, "RPBE": 2.36}, {"member": "Rh", "r²SCAN+rVV10": 3.09, "HSE06+rVV10": 2.75, "rev-vdW-DF2": 3.39, "RPBE": 2.46}, {"member": "Pd", "r²SCAN+rVV10": 2.77, "HSE06+rVV10": 2.27, "rev-vdW-DF2": 2.46, "RPBE": 1.65}, {"member": "Ag", "r²SCAN+rVV10": 0.89, "HSE06+rVV10": 0.81, "rev-vdW-DF2": 0.67, "RPBE": 0.08}, {"member": "In", "r²SCAN+rVV10": 1.72, "HSE06+rVV10": 1.84, "rev-vdW-DF2": 1.58, "RPBE": 0.98}, {"member": "Ta", "note": "In r²SCAN+rVV10 a minimum with an atom of the sheet out of its place lies 0.64 eV deeper.", "r²SCAN+rVV10": 4.67, "HSE06+rVV10": 4.76, "rev-vdW-DF2": 4.59, "RPBE": 3.65}, {"member": "W", "note": "In r²SCAN+rVV10 a minimum with an atom of the sheet out of its place lies 0.08 eV deeper.", "r²SCAN+rVV10": 4.19, "HSE06+rVV10": 4.31, "rev-vdW-DF2": 4.64, "RPBE": 3.46}, {"member": "Ir", "r²SCAN+rVV10": 3.32, "HSE06+rVV10": 3.15, "rev-vdW-DF2": 3.56, "RPBE": 2.56}, {"member": "Pt", "r²SCAN+rVV10": 3.26, "HSE06+rVV10": 3.02, "rev-vdW-DF2": 3.23, "RPBE": 2.29}, {"member": "Au", "r²SCAN+rVV10": 1.05, "HSE06+rVV10": 0.81, "rev-vdW-DF2": 0.92, "RPBE": 0.35}], "agreement": {"margin": 0.1, "all methods": {"on_each_member's_sign": {"agree": 17, "disagree": 0, "too_close_to_tell": 1}, "on_each_pair's_order": {"agree": 126, "disagree": 11, "too_close_to_tell": 16}}, "HSE06+rVV10 against r²SCAN+rVV10": {"on_each_member's_sign": {"agree": 18, "disagree": 0}, "on_each_pair's_order": {"agree": 134, "disagree": 7, "too_close_to_tell": 12}, "mean_difference": -0.15, "mean_absolute_difference_as_percent_of_the_mean_size": 8.5, "mean_absolute_difference_in_changes_between_members_as_percent_of_their_mean_size": 25.5}, "rev-vdW-DF2 against r²SCAN+rVV10": {"on_each_member's_sign": {"agree": 18, "disagree": 0}, "on_each_pair's_order": {"agree": 135, "disagree": 5, "too_close_to_tell": 13}, "mean_difference": 0.0117, "mean_absolute_difference_as_percent_of_the_mean_size": 9.7, "mean_absolute_difference_in_changes_between_members_as_percent_of_their_mean_size": 30.3}, "RPBE against r²SCAN+rVV10": {"on_each_member's_sign": {"agree": 17, "disagree": 0, "too_close_to_tell": 1}, "on_each_pair's_order": {"agree": 138, "disagree": 5, "too_close_to_tell": 10}, "mean_difference": -0.733, "mean_absolute_difference_as_percent_of_the_mean_size": 28.8, "mean_absolute_difference_in_changes_between_members_as_percent_of_their_mean_size": 19.6}}}]}